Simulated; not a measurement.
{"formula": "BaLa2ZnS5", "space_group": "I4/mcm", "property": "point defect", "of": {"defect": "K on Ba's site"}, "method": {"name": "r²SCAN supercell at one k-point, searched from several starting structures in PBEsol, corrected for its size, and set against HSE06's band edges", "program": "VASP 6.6.1, with our DFT code for the band edges and the permittivity, and pydefect 0.10.1 for the correction", "known_error": "Twenty-four acceptors' levels were 0.26 eV from measured ones on average, and mostly too deep; formation energies were 0.5 eV off for Schottky and Frenkel pairs, nearly all in halides, and a like calculation of neutral oxygen vacancies was 0.8 eV off."}, "notes": ["Charges from +1 to −1 were calculated, in a supercell of 72 atoms whose images lie 11.3 Å apart. There, at one mean-value k-point, away from Γ, VASP relaxed ten defect structures with PBEsol, and then, with r²SCAN, the best at each charge that the defect held. A relaxation stops, often at its first step in the second functional, once it is predicted to gain under 4 meV more in the first or 8 meV in the second, and that gain is counted. One that runs out of steps may have up to 50 meV left. The size correction (after Kumagai and Oba) uses a static permittivity of 20 to 22 by axis.", "This K has no valence electron left to give once the defect's charge is −1, so at +1 the further holes are on the host's atoms. Only the nearest neighbours are listed, so longer bonds may be left out.", "The remaining notes are on the crystal's structure and ground state.", "The gap in r²SCAN is typically 20 to 30% too narrow, by our tests."], "caution": "Some of these results are doubtful; see the notes after them.", "values": {"host_band_gap_eV": 2.33, "stable_charges": [1, -1], "further_charges_may_be_stable": true, "transition_levels": [{"charges": "+1/-1", "above_valence_band_eV": 0.34, "below_conduction_band_eV": 1.99}], "formation_energy_with_fermi_level_at_valence_band_top_eV": {"+1": 0.76, "-1": 1.44}, "formation_energy_with_fermi_level_in_mid_gap_eV": 0.27, "growth_for_these_energies": {"favours_the_defect": "most", "chemical_potentials_from_elements_at_0_K_eV": {"K": -2.35, "Ba": -4.76}, "in_equilibrium_with": ["solid ZnS from the Materials Project", "solid LaS₂ from the Materials Project", "solid KLaS₂ from the Materials Project"]}}, "structure": {"cell": {"a": 8.009, "c": 13.671}, "sites": [["Ba", "4a", 0, 0, 0.25], ["La", "8h", 0.1632, 0.6632, 0], ["Zn", "4b", 0, 0.5, 0.25], ["S", "4c", 0, 0, 0], ["S", "16l", 0.1495, 0.6495, 0.3633]], "relaxed_in": "r²SCAN", "starting_structure": "a measured one from the Crystallography Open Database"}, "ground_state": {"method": "r²SCAN", "program": "our DFT code", "energy_above_hull_meV_per_atom": 0, "magnetic_order": "none"}, "notes_on_the_results": {"notes": ["Aligned by the mean electrostatic potential, HSE06's valence-band top lies 0.36 eV below r²SCAN's, and its conduction-band bottom 0.13 eV above r²SCAN's, whose gap is 1.84 eV with the supercell's settings. Unless it is said below, a deep level stays put while those edges move, so its depth changes by that edge's shift.", "The level (+1/−1) takes more than one electron at once, but there the charge 0 lies 0.07 eV higher with its hole self-trapped (and its self-interaction taken out), so near that a negative U isn't shown.", "At a charge of −1, it has 10 S at 3.45 to 3.49 Å and 4 Zn at 3.98 Å, where Ba had 10 S at 3.42 Å and 4 Zn at 4.00 Å. At a charge of +1, it has 8 S at 3.02 to 3.55 Å and 3 Zn at 3.76 to 4.13 Å, where Ba had 10 S at 3.42 Å and 4 Zn at 4.00 Å (of which 1 Zn is now 4.51 Å away and 2 S are now 3.69 to 3.73 Å away), and lies 0.4 Å off the site, and one S atom has moved 1.1 Å towards the defect's site, and two S have formed a bond of 2.10 Å.", "The following capture's numbers are only for information, and aren't settled, since one of its two states is never stable. At a charge of 0 the defect can capture an electron from the conduction-band bottom, which frees 2.06 eV. The atoms then move, by 2.9 amu^½ Å in mass-weighted distance, and give 0.44 eV to phonons, so the emission peaks at 1.63 eV. Of that relaxation, 0.16 eV is the correction for the cell's size, mostly for the ions' polarisation beyond it. The motion and its forces are only those within the cell. By the forces that set off that motion, the phonons' mean energy is 23 meV, and so the Huang–Rhys factor is 19. That makes the band 0.24 eV wide at half its height in the cold, and 0.36 eV at 300 K. The two states' parabolas cross 1.5 eV up, which is the classical barrier to capture without light. Any error in HSE06's gap passes into these energies. This capture is at the level (0/−1), 0.27 eV above the valence-band top and 2.06 eV below the conduction-band bottom. That isn't among the levels above, since the state at a charge of 0 misses being stable by 0.07 eV where it comes nearest. In that state the hole traps itself. 56% of its orbital is on one S. The S's 4 bonds to La, of 2.98 Å, lengthen by 0.07 Å, its bond to Ba, of 3.39 Å, lengthens by 0.20 Å, and its bond to K, of 3.45 Å, lengthens by 0.05 Å.", "Much of the conduction-band bottom lies on La, whose 4f levels r²SCAN misplaces, so the defect's levels are less sure than usual. Not every starting structure settled in the search for a distortion that traps a hole at a charge of −1, so a lower state at a charge of 0 may have been missed.", "With the Fermi level at the valence-band top, the formation energy is 1.17 eV at a charge of 0. By these runs that charge is never stable.", "With the Fermi level less than 0.90 eV below the conduction-band bottom its energy is below zero, so it would form until it had pushed the Fermi level back."]}, "run_times": {"this_property": ["Our DFT code, r²SCAN single point (18 atoms, 3×3×3 k-mesh): 11 s on 4 vCPUs (AMD EPYC).", "Our DFT code, HSE06 single point with band energies (18 atoms, 3×3×3 k-mesh, bands at 1 k-point): 1.8 min on 16 vCPUs (AMD EPYC).", "Our DFT code, r²SCAN single point with band energies (18 atoms, 75 k-points, bands at 4 k-points): 19 s on 4 vCPUs (AMD EPYC).", "Our DFT code, r²SCAN DFPT Γ-point phonons, permittivity and Born charges with their ground state (18 atoms, 32 k-points, further k-points of its own for the field's response): 43 s on 16 vCPUs (AMD EPYC).", "pydefect, finite-size charge corrections, 15 runs: 3 to 5 s each on 4 vCPUs (AMD EPYC), summing to 56 s.", "Its runs, timed or not, include those on the perfect crystal, and any on an element, but not those behind its hull of competing phases."]}}